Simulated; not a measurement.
{"formula": "NaGd(SO4)2·H2O", "space_group": "P3_221", "property": "a calculation that gave no result", "of": {"calculation": "magnetocrystalline anisotropy", "settings": {"functional": "r2SCAN", "self-consistent": true}}, "method": {"name": "magnetocrystalline anisotropy, for the crystal as relaxed in r²SCAN", "program": "dft"}, "notes": ["The remaining notes are on the crystal's structure and ground state.", "The gap in r²SCAN is typically 20 to 30% too narrow, by our tests.", "r²SCAN can choose the wrong magnetic order, or give one to a crystal that really has none."], "caution": "The crystal's structure or ground state is in some doubt; see the notes after the results.", "structure": {"cell": {"a": 6.894, "c": 12.746}, "sites": [["Na", "3a", 0.4731, 0, "2/3"], ["Gd", "3b", 0.4364, 0, "1/6"], ["H", "6c", 0.0464, 0.9511, 0.459], ["S", "6c", 0.0135, 0.4563, 0.5915], ["O", "3b", 0.0852, 0, "1/6"], ["O", "6c", 0.1253, 0.6203, 0.1506], ["O", "6c", 0.1274, 0.3865, 0.0073], ["O", "6c", 0.1332, 0.6467, 0.6646], ["O", "6c", 0.1703, 0.4125, 0.5309]], "relaxed_in": "r²SCAN", "starting_structure": "a measured one from the Crystallography Open Database"}, "ground_state": {"method": "r²SCAN", "program": "dft", "energy_above_hull_meV_per_atom": 0, "magnetic_order": "ferromagnetic", "kind_of_order_is_decided_in_this_method": false}, "notes_on_the_results": {"notes": ["The anisotropy is not settled, since the spins' response to spin–orbit coupling comes out unstable. An unstable response may be the method's fault, or the calculated collinear order may be no minimum.", "The remaining notes are on the crystal's structure and ground state.", "The magnetic order is undecided, since the lowest states are too close to rank with confidence."]}, "run_times": {"this_calculation": ["r²SCAN single point with force-theorem magnetic anisotropy, stopped by an error, 3 runs (45 atoms, 36 k-points, spin-polarised): 2.1 to 3.2 min each on 16 vCPUs (AMD EPYC), summing to 7.8 min."]}}